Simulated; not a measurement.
{"formula": "Bi4O3(BO3)2", "space_group": "P2_1/c", "property": "dielectric response", "method": {"name": "r²SCAN perturbation theory, at 0 K", "program": "dft", "known_error": "In our tests of r²SCAN on salts of Pb or Bi, without spin–orbit coupling, the static permittivity was typically 17% from the measured one and up to 68% (12 crystals), and no electronic permittivity under 10 was compared with a measurement."}, "notes": ["The indices and the reflectance, at normal incidence, hold well below the gap and above the vibrations, and the polarisability is by Clausius and Mossotti's relation. A single permittivity is a mean over directions, and the single index and the reflectance follow from the mean electronic permittivity. The principal indices are listed lowest first, and the birefringence is their spread.", "Tensors have x along a and y in the plane of a and b, and a Born tensor is that of the atom at its site's listed position, with a row for each direction of the field. An element's sites are numbered in the structure's order.", "The listed frequencies are harmonic, at Γ and transverse, with each degenerate set given once. Stability away from Γ wasn't calculated.", "The remaining notes are on the crystal's structure and ground state.", "With spin–orbit coupling a gap in r²SCAN is usually too narrow, so it needn't be nearer the real one than the gap without."], "caution": "The crystal's structure or ground state is in some doubt; see the notes after the results.", "structure": {"cell": {"a": 11.14, "b": 6.635, "c": 11.083, "beta": 90.89}, "sites": [["Bi", "4e", 0.0036, 0.0769, 0.1585], ["Bi", "4e", 0.1565, 0.5639, 0.0199], ["Bi", "4e", 0.3053, 0.0489, 0.9908], ["Bi", "4e", 0.492, 0.0167, 0.3467], ["B", "4e", 0.2518, 0.2346, 0.7661], ["B", "4e", 0.2754, 0.7423, 0.2453], ["O", "4e", -0.0003, 0.6036, 0.8946], ["O", "4e", 0.1165, 0.5996, 0.5041], ["O", "4e", 0.1595, 0.678, 0.2206], ["O", "4e", 0.1783, 0.2299, 0.8665], ["O", "4e", 0.2123, 0.1847, 0.1586], ["O", "4e", 0.3127, 0.7119, 0.8604], ["O", "4e", 0.3524, 0.7449, 0.6481], ["O", "4e", 0.3645, 0.1568, 0.7828], ["O", "4e", 0.421, 0.1547, 0.5135]], "relaxed_in": "r²SCAN", "starting_structure": "a measured one from the Crystallography Open Database"}, "values": {"static_permittivity": 47.7, "electronic_permittivity": 5.0, "ionic_permittivity": 42.7, "refractive_index": 2.24, "principal_refractive_indices": [2.21, 2.245, 2.255], "birefringence": 0.045, "reflectance_below_the_gap": 0.146, "electronic_polarisability_Å3_per_formula_unit": 27.9, "static_permittivity_tensor": [[34.1, 0, -8.5], [0, 85.4, 0], [-8.5, 0, 23.6]], "electronic_permittivity_tensor": [[5.07, 0, -0.02], [0, 4.89, 0], [-0.02, 0, 5.05]], "born_charges_e": [{"site": "Bi1", "mean": 4.42, "tensor": [[4.82, -0.18, -0.11], [-0.22, 4.05, 0.16], [-0.6, -0.13, 4.39]]}, {"site": "Bi2", "mean": 4.4, "tensor": [[4.2, 0.42, -0.01], [0.61, 4.59, -0.31], [0.23, -0.14, 4.4]]}, {"site": "Bi3", "mean": 4.73, "tensor": [[4.17, 0.95, -0.51], [1.02, 5.35, -0.22], [-0.18, -0.16, 4.67]]}, {"site": "Bi4", "mean": 4.45, "tensor": [[5.1, 0.07, -0.43], [0.11, 4.17, 0.2], [-0.43, 0.16, 4.07]]}, {"site": "B1", "mean": 2.24, "tensor": [[2.38, -0.75, 0.52], [-0.44, 0.95, -0.89], [0.19, -0.93, 3.38]]}, {"site": "B2", "mean": 2.21, "tensor": [[2.78, 0.74, 0.14], [0.53, 0.7, 0.6], [0.21, 0.47, 3.14]]}, {"site": "O1", "mean": -2.56, "tensor": [[-2.49, -0.53, -0.28], [-0.7, -2.88, 0.65], [-0.36, 0.69, -2.32]]}, {"site": "O2", "mean": -2.74, "tensor": [[-3.03, -0.19, -0.2], [0.07, -2.82, 0.42], [-0.18, 0.18, -2.35]]}, {"site": "O3", "mean": -2.35, "tensor": [[-3.01, -0.7, 0.11], [-0.41, -1.37, -0.3], [0.44, -0.19, -2.68]]}, {"site": "O4", "mean": -2.33, "tensor": [[-2.15, 0.25, 0.08], [0.12, -1.95, 0.24], [0.22, 0.32, -2.89]]}, {"site": "O5", "mean": -2.41, "tensor": [[-2.34, -0.25, -0.13], [-0.18, -1.72, -0.74], [-0.1, -0.93, -3.17]]}, {"site": "O6", "mean": -2.46, "tensor": [[-2.27, 0.65, 0.16], [0.57, -2.21, 0.03], [-0.02, 0.21, -2.91]]}, {"site": "O7", "mean": -2.55, "tensor": [[-2.89, -0.52, 0.23], [-0.56, -2.2, -0.28], [0.4, -0.18, -2.55]]}, {"site": "O8", "mean": -2.4, "tensor": [[-2.91, 0.26, 0.41], [0.18, -1.89, -0.12], [0.44, -0.3, -2.42]]}, {"site": "O9", "mean": -2.63, "tensor": [[-2.35, 1.58, 0.01], [1.3, -2.78, 0.23], [-0.24, 0.32, -2.77]]}], "infrared_active_frequencies_cm-1": [40, 43, 45, 52, 52, 59, 64, 69, 73, 74, 77, 79, 85, 88, 96, 99, 102, 114, 119, 129, 135, 139, 140, 151, 153, 156, 158, 164, 164, 167, 173, 177, 185, 196, 203, 207, 214, 216, 223, 227, 231, 242, 252, 266, 269, 288, 297, 297, 306, 324, 332, 360, 365, 383, 394, 420, 431, 468, 481, 515, 517, 528, 528, 575, 580, 584, 585, 607, 613, 627, 630, 691, 691, 728, 729, 905, 909, 921, 922, 1184, 1186, 1202, 1216, 1254, 1259, 1277, 1313], "permittivity_that_each_adds": [0.6, 2.5, 9.0, 7.81, 0.08, 1.1, 0.0, 2.47, 0.26, 0.07, 0.07, 0.16, 0.1, 0.02, 1.65, 0.05, 0.01, 0.22, 0.11, 0.19, 0.69, 2.04, 3.67, 0.06, 0.56, 3.24, 0.31, 0.25, 0.29, 0.36, 0.09, 0.32, 0.02, 0.0, 0.01, 0.16, 0.0, 0.29, 0.5, 0.1, 0.12, 0.67, 0.0, 0.19, 0.02, 0.01, 0.13, 0.06, 0.17, 0.13, 0.0, 0.28, 0.5, 0.0, 0.05, 0.07, 0.0, 0.27, 0.02, 0.07, 0.01, 0.01, 0.03, 0.01, 0.01, 0.01, 0.0, 0.02, 0.0, 0.0, 0.0, 0.01, 0.06, 0.0, 0.0, 0.0, 0.0, 0.0, 0.0, 0.05, 0.0, 0.12, 0.0, 0.12, 0.0, 0.04, 0.02], "other_optical_frequencies_cm-1": [37, 46, 57, 58, 61, 66, 66, 71, 77, 79, 82, 83, 88, 89, 96, 102, 108, 114, 118, 124, 130, 137, 142, 143, 146, 151, 153, 159, 162, 163, 165, 176, 178, 183, 188, 196, 197, 201, 201, 212, 217, 223, 244, 254, 259, 261, 267, 280, 296, 304, 314, 330, 366, 370, 397, 402, 420, 424, 430, 437, 469, 471, 513, 514, 528, 537, 571, 576, 580, 590, 608, 611, 621, 630, 691, 691, 727, 730, 907, 907, 921, 923, 1186, 1187, 1210, 1210, 1252, 1271, 1302, 1326], "highest_polar_longitudinal_frequency_cm-1": 1330}, "ground_state": {"method": "r²SCAN", "program": "dft", "energy_above_hull_meV_per_atom": 0, "magnetic_order": "none"}, "notes_on_the_results": {"notes": ["Of the 42.7 that the ions add to the mean permittivity, 9.00 comes from the vibration at 45 cm⁻¹ (kinetic energy 78% Bi and 20% O), 7.81 from that at 52 cm⁻¹ (79% Bi and 18% O) and 3.67 from that at 140 cm⁻¹ (58% O and 38% Bi). The lowest vibration that adds 0.1 or more is at 40 cm⁻¹ (95% Bi), and adds 0.60. The polar vibrations' mean frequency, weighted by what each adds and taken over inverse squares, is 63 cm⁻¹.", "The lowest optical vibration's kinetic energy is 93% Bi, and the highest one's 74% B and 26% O.", "The structure's symmetry forbids piezoelectricity.", "The remaining notes are on the crystal's structure and ground state.", "The ground state's band edges weren't searched for again with spin–orbit coupling, so its gap with that may be too wide.", "Without spin–orbit coupling, a wide gap in r²SCAN of an oxide of Bi is typically within about 10% of the measured edge of absorption."]}, "run_times": {"this_property": ["r²SCAN DFPT Γ-point phonons, permittivity and Born charges with their ground state (60 atoms, 12 k-points, further k-points of its own for the field's response): 4.5 min on 16 vCPUs (AMD EPYC).", "r²SCAN DFPT Γ-point phonons with their ground state (60 atoms, 54 k-points): 20 min on 16 vCPUs (AMD EPYC).", "Together these used 6.6 vCPU-hours."]}}